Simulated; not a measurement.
{"series": "Ions by the loss of Me from SnMe₄₋ₙFₙ, in the gas", "what_changes": "the number of Me ligands that F replaces, n", "about": "These values are gathered from the members' own records, and the series may have further members that aren't given here. A pair of members is compared in the methods that have both. The methods disagree on it if two put it in opposite orders, each by more than any stated margin, and it's otherwise too close to tell if one is within that margin. Signs are counted likewise. A percentage is null where the mean size is within the margin. Agreement between methods doesn't show that they're right.", "quantities": [{"quantity": "the threshold at 0 K of dissociative attachment, with the electron on what is lost, in eV", "methods_and_checks": ["A threshold is the least energy that an electron has to bring for the parts at rest, with no barrier or resonance calculated, and a negative one means that the step gives out energy. Single points in PySCF, in a triple-zeta basis with diffuse functions (quadruple zeta for CCSD(T)), on ωB97X-D3(BJ) structures, with a shared spin–orbit shift and, unless the value is vertical, zero-point energy. A member may never have been made. Each ion has the lowest form that any start reached. Other isomers weren't searched for, and may lie lower. Thresholds of attachment aren't checked against measurements."], "members": [{"member": "e⁻ + SnMe4 → SnMe3 + CH3⁻", "ωB97M-V": 2.95, "PBE0-D3(BJ)": 2.97, "r²SCAN-D4": 2.83, "B2GP-PLYP-D3(BJ)": 2.98, "CCSD(T)": 2.96}, {"member": "e⁻ + SnMe3F → SnMe2F + CH3⁻", "ωB97M-V": 2.92, "PBE0-D3(BJ)": 2.95, "r²SCAN-D4": 2.8, "B2GP-PLYP-D3(BJ)": 2.95, "CCSD(T)": 2.96}, {"member": "e⁻ + SnMe2F2 → SnMeF2 + CH3⁻", "ωB97M-V": 2.9, "PBE0-D3(BJ)": 2.92, "r²SCAN-D4": 2.77, "B2GP-PLYP-D3(BJ)": 2.94, "CCSD(T)": 2.94}, {"member": "e⁻ + SnMeF3 → SnF3 + CH3⁻", "ωB97M-V": 3.0, "PBE0-D3(BJ)": 3.03, "r²SCAN-D4": 2.88, "B2GP-PLYP-D3(BJ)": 3.07, "CCSD(T)": 3.08}], "agreement": {"margin": 0.05, "all methods": {"on_each_member's_sign": {"agree": 4, "disagree": 0}, "on_each_pair's_order": {"agree": 2, "disagree": 0, "too_close_to_tell": 4}}, "PBE0-D3(BJ) against ωB97M-V": {"on_each_member's_sign": {"agree": 4, "disagree": 0}, "on_each_pair's_order": {"agree": 2, "disagree": 0, "too_close_to_tell": 4}, "mean_difference": 0.025, "mean_absolute_difference_as_percent_of_the_mean_size": 0.8, "mean_absolute_difference_in_changes_between_members_as_percent_of_their_mean_size": 12.1}, "r²SCAN-D4 against ωB97M-V": {"on_each_member's_sign": {"agree": 4, "disagree": 0}, "on_each_pair's_order": {"agree": 2, "disagree": 0, "too_close_to_tell": 4}, "mean_difference": -0.123, "mean_absolute_difference_as_percent_of_the_mean_size": 4.2, "mean_absolute_difference_in_changes_between_members_as_percent_of_their_mean_size": 9.1}, "B2GP-PLYP-D3(BJ) against ωB97M-V": {"on_each_member's_sign": {"agree": 4, "disagree": 0}, "on_each_pair's_order": {"agree": 2, "disagree": 0, "too_close_to_tell": 4}, "mean_difference": 0.0425, "mean_absolute_difference_as_percent_of_the_mean_size": 1.4, "mean_absolute_difference_in_changes_between_members_as_percent_of_their_mean_size": 39.4}, "CCSD(T) against ωB97M-V": {"on_each_member's_sign": {"agree": 4, "disagree": 0}, "on_each_pair's_order": {"agree": 2, "disagree": 0, "too_close_to_tell": 4}, "mean_difference": 0.0425, "mean_absolute_difference_as_percent_of_the_mean_size": 1.4, "mean_absolute_difference_in_changes_between_members_as_percent_of_their_mean_size": 63.6}}}, {"quantity": "the threshold at 0 K of dissociative ionisation, in eV", "methods_and_checks": ["A threshold is the least energy that an electron has to bring for the parts at rest, with no barrier or resonance calculated, and a negative one means that the step gives out energy. Single points in PySCF, in a triple-zeta basis with diffuse functions (quadruple zeta for CCSD(T)), on ωB97X-D3(BJ) structures, with a shared spin–orbit shift and, unless the value is vertical, zero-point energy. A member may never have been made. Each ion has the lowest form that any start reached. Other isomers weren't searched for, and may lie lower. The check that follows covers only the members that are marked as within it. On 16 measured thresholds of dissociative ionisation (of halomethanes, three hydrides and three carbonyls), ωB97M-V is off by a mean of 0.25 eV (2.1%), which passes the limit of 3% that was set beforehand, as do its trends."], "members": [{"member": "e⁻ + SnMe4 → SnMe3⁺ + CH3 + 2 e⁻", "ωB97M-V": 9.3, "PBE0-D3(BJ)": 9.19, "r²SCAN-D4": 9.1, "B2GP-PLYP-D3(BJ)": 9.22, "CCSD(T)": 9.38}, {"member": "e⁻ + SnMe3F → SnMe2F⁺ + CH3 + 2 e⁻", "ωB97M-V": 10.04, "PBE0-D3(BJ)": 9.93, "r²SCAN-D4": 9.81, "B2GP-PLYP-D3(BJ)": 9.95, "CCSD(T)": 10.09}, {"member": "e⁻ + SnMe2F2 → SnMeF2⁺ + CH3 + 2 e⁻", "ωB97M-V": 11.29, "PBE0-D3(BJ)": 11.2, "r²SCAN-D4": 11.06, "B2GP-PLYP-D3(BJ)": 11.24, "CCSD(T)": 11.34}, {"member": "e⁻ + SnMeF3 → SnF3⁺ + CH3 + 2 e⁻", "ωB97M-V": 13.2, "PBE0-D3(BJ)": 13.12, "r²SCAN-D4": 12.96, "B2GP-PLYP-D3(BJ)": 13.18, "CCSD(T)": 13.22}], "agreement": {"margin": 0.05, "all methods": {"on_each_member's_sign": {"agree": 4, "disagree": 0}, "on_each_pair's_order": {"agree": 6, "disagree": 0}}, "PBE0-D3(BJ) against ωB97M-V": {"on_each_member's_sign": {"agree": 4, "disagree": 0}, "on_each_pair's_order": {"agree": 6, "disagree": 0}, "mean_difference": -0.0975, "mean_absolute_difference_as_percent_of_the_mean_size": 0.9, "mean_absolute_difference_in_changes_between_members_as_percent_of_their_mean_size": 0.8}, "r²SCAN-D4 against ωB97M-V": {"on_each_member's_sign": {"agree": 4, "disagree": 0}, "on_each_pair's_order": {"agree": 6, "disagree": 0}, "mean_difference": -0.225, "mean_absolute_difference_as_percent_of_the_mean_size": 2.1, "mean_absolute_difference_in_changes_between_members_as_percent_of_their_mean_size": 0.9}, "B2GP-PLYP-D3(BJ) against ωB97M-V": {"on_each_member's_sign": {"agree": 4, "disagree": 0}, "on_each_pair's_order": {"agree": 6, "disagree": 0}, "mean_difference": -0.06, "mean_absolute_difference_as_percent_of_the_mean_size": 0.5, "mean_absolute_difference_in_changes_between_members_as_percent_of_their_mean_size": 1.9}, "CCSD(T) against ωB97M-V": {"on_each_member's_sign": {"agree": 4, "disagree": 0}, "on_each_pair's_order": {"agree": 6, "disagree": 0}, "mean_difference": 0.05, "mean_absolute_difference_as_percent_of_the_mean_size": 0.5, "mean_absolute_difference_in_changes_between_members_as_percent_of_their_mean_size": 1.4}}}, {"quantity": "the threshold at 0 K of dissociative attachment, with the electron on what remains, in eV", "methods_and_checks": ["A threshold is the least energy that an electron has to bring for the parts at rest, with no barrier or resonance calculated, and a negative one means that the step gives out energy. Single points in PySCF, in a triple-zeta basis with diffuse functions (quadruple zeta for CCSD(T)), on ωB97X-D3(BJ) structures, with a shared spin–orbit shift and, unless the value is vertical, zero-point energy. A member may never have been made. Each ion has the lowest form that any start reached. Other isomers weren't searched for, and may lie lower. Thresholds of attachment aren't checked against measurements."], "members": [{"member": "e⁻ + SnMe4 → SnMe3⁻ + CH3", "ωB97M-V": 1.44, "PBE0-D3(BJ)": 1.42, "r²SCAN-D4": 1.19, "B2GP-PLYP-D3(BJ)": 1.37, "CCSD(T)": 1.39}, {"member": "e⁻ + SnMe3F → SnMe2F⁻ + CH3", "ωB97M-V": 0.86, "PBE0-D3(BJ)": 0.86, "r²SCAN-D4": 0.65, "B2GP-PLYP-D3(BJ)": 0.79, "CCSD(T)": 0.84}, {"member": "e⁻ + SnMe2F2 → SnMeF2⁻ + CH3", "ωB97M-V": 0.08, "PBE0-D3(BJ)": 0.1, "r²SCAN-D4": -0.09, "B2GP-PLYP-D3(BJ)": 0.02, "CCSD(T)": 0.09}, {"member": "e⁻ + SnMeF3 → SnF3⁻ + CH3", "ωB97M-V": -1.09, "PBE0-D3(BJ)": -1.06, "r²SCAN-D4": -1.22, "B2GP-PLYP-D3(BJ)": -1.17, "CCSD(T)": -1.05}], "agreement": {"margin": 0.05, "all methods": {"on_each_member's_sign": {"agree": 3, "disagree": 1}, "on_each_pair's_order": {"agree": 6, "disagree": 0}}, "PBE0-D3(BJ) against ωB97M-V": {"on_each_member's_sign": {"agree": 4, "disagree": 0}, "on_each_pair's_order": {"agree": 6, "disagree": 0}, "mean_difference": 0.0075, "mean_absolute_difference_as_percent_of_the_mean_size": 2.0, "mean_absolute_difference_in_changes_between_members_as_percent_of_their_mean_size": 2.0}, "r²SCAN-D4 against ωB97M-V": {"on_each_member's_sign": {"agree": 3, "disagree": 1}, "on_each_pair's_order": {"agree": 6, "disagree": 0}, "mean_difference": -0.19, "mean_absolute_difference_as_percent_of_the_mean_size": 21.9, "mean_absolute_difference_in_changes_between_members_as_percent_of_their_mean_size": 4.8}, "B2GP-PLYP-D3(BJ) against ωB97M-V": {"on_each_member's_sign": {"agree": 3, "disagree": 0, "too_close_to_tell": 1}, "on_each_pair's_order": {"agree": 6, "disagree": 0}, "mean_difference": -0.07, "mean_absolute_difference_as_percent_of_the_mean_size": 8.1, "mean_absolute_difference_in_changes_between_members_as_percent_of_their_mean_size": 0.7}, "CCSD(T) against ωB97M-V": {"on_each_member's_sign": {"agree": 4, "disagree": 0}, "on_each_pair's_order": {"agree": 6, "disagree": 0}, "mean_difference": -0.005, "mean_absolute_difference_as_percent_of_the_mean_size": 3.5, "mean_absolute_difference_in_changes_between_members_as_percent_of_their_mean_size": 3.6}}}]}